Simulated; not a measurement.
{"formula": "Cu2Ga2Se3S", "space_group": "C2", "property": "quasiparticle band gap", "method": {"name": "G₀W₀ from r²SCAN with the DFT code's correction for the incomplete basis, without phonons or spin–orbit coupling, but for the values that name the coupling", "program": "The DFT code, with the basis correction from", "known_error": "In our tests on 40 compounds of Cu, G₀W₀ from r²SCAN with the basis correction and the self-energy's diagonal alone missed 26 measured band gaps by 0.3 eV on average (by 14% in the median) and by 0.8 at worst, and was too wide in 6 and too narrow in 20. It lay from 0.19 eV below to 0.78 eV above the 14 measured optical gaps, which excitons can lower, and differed from them by 7% in the median. Spin–orbit coupling was included in those tests."}, "notes": ["For the gap with spin–orbit coupling, each band edge is moved as the coupling moves it in r²SCAN."], "structure": {"cell": {"a": 12.236, "b": 5.542, "c": 5.526, "beta": 116.53}, "sites": [["Cu", "4c", 0.1177, 0, 0.8518], ["Ga", "4c", 0.1232, 0.4804, 0.3787], ["Se", "2a", 0, 0.7396, 0], ["Se", "4c", 0.2502, 0.735, 0.7568], ["S", "2b", 0, 0.2409, 0.5]], "relaxed_in": "r²SCAN", "starting_structure": "a calculated one from the Open Quantum Materials Database"}, "values": {"band_gap_eV": 1.54, "gap_type": "direct", "valence_top_at": "Γ", "conduction_bottom_at": "Γ", "least_direct_gap_eV": 1.54, "numerical_error_eV": 0.26, "quasiparticle_weight_at_valence_top": 0.71, "quasiparticle_weight_at_conduction_bottom": 0.78, "gap_between_the_same_states_in_r²SCAN_eV": 0.73, "gap_between_the_same_states_with_bare_exchange_eV": 9.4, "band_gap_with_spin_orbit_eV": 1.53, "least_direct_gap_with_spin_orbit_eV": 1.53}, "measured": ["Measured on CuGaS0.5Se1.5 (alloy, I-42d): band gap 1.87 eV (experimental value quoted from Samanta).", "Measured on CuGaS0.5Se1.5 (alloy, I-42d): optical gap 1.67 eV (absorption)."], "ground_state": {"method": "r²SCAN", "program": "dft", "energy_above_hull_meV_per_atom": 4, "band_gap_eV": 0.73, "magnetic_order": "none"}, "notes_on_the_results": {"notes": ["On 72 k-points, with the screening and the empty bands cut off at 100 eV, G₀W₀'s gap is an unconverged 1.12 eV between the final edge states. Extrapolating the mesh, from 32 and 72 points, changes that by +0.06 eV. The DFT code's own correction for the incomplete basis, taken from two further runs on that finer mesh, one without it and one with it and with the program's own choice of bands and screening cutoff, changes it by +0.37 eV. The numerical error is about ±0.26 eV, mostly from the basis. The basis's share of that error isn't measured for this crystal, but is taken as 40% of the correction, and at least 0.25 eV.", "The compact d levels of Cu converge very slowly with the basis in GW, so where they form a band edge, the gap rests on the DFT code's correction for that basis, and may be off by a few tenths of an eV.", "Spin–orbit coupling changes r²SCAN's gap by under 0.02 eV.", "As is usual, this G₀W₀ takes only the self-energy's diagonal, and linearises the quasiparticle equation. The weights Z are from the runs without the basis correction.", "The DFT code gives the quasiparticle levels and their correction for the basis, and our own scripts extrapolate them in k-points and interpolate them onto a denser mesh of k-points."]}, "run_times": {"this_property": ["G₀W₀@r²SCAN quasiparticle energies with their ground state (8 atoms, 32 k-points, 440 bands, 100 eV screening cutoff): 48 s on 4 vCPUs (AMD EPYC).", "G₀W₀@r²SCAN quasiparticle energies with their ground state (8 atoms, 72 k-points, 440 bands, 100 eV screening cutoff): 49 s on 16 vCPUs (AMD EPYC).", "r²SCAN single point with band energies (8 atoms, 128 k-points, bands at 29 k-points): 19 s on 4 vCPUs (AMD EPYC).", "G₀W₀@r²SCAN quasiparticle energies without the basis correction, with their ground state (8 atoms, 72 k-points, 440 bands, 100 eV screening cutoff): 3.2 min on 4 vCPUs (Intel Xeon).", "G₀W₀@r²SCAN quasiparticle energies with the basis correction, with their ground state (8 atoms, 72 k-points, 292 bands, 100 eV screening cutoff): 3.6 min on 4 vCPUs (Intel Xeon).", "r²SCAN+SOC single point with band energies (8 atoms, 96 k-points, with a search for the band edges over many further k-points): 33 s on 16 vCPUs (AMD EPYC).", "Together these used 54 vCPU-minutes."]}}